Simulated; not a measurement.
{"formula": "LiInW2O8", "space_group": "C2/c", "property": "lattice thermal conductivity", "of": {"temperature_K": 600}, "method": {"name": "the phonons' Boltzmann equation with three-phonon, four-phonon and isotope scattering, and wave-like tunnelling between branches, on forces from r²SCAN", "program": "The DFT code, phono3py 4.13 and FourPhonon 1.3, with our own scripts for the force constants", "known_error": "In our test of r²SCAN near 300 K on 7 crystals with such strongly damped phonons, it was typically a factor of 1.4 from the measured value, and mostly too low."}, "notes": ["The conductivity is a mean over directions, for the perfect lattice as it is at 0 K, whether or not that survives to this temperature.", "The force constants were fitted to the forces in 70 randomly displaced supercells, with Born charges found by perturbation theory with r²SCAN.", "The strongest bonds set the cubic forces' share, which says little of a loosely held atom.", "The carriers' medians are weighted by the heat that each mode carries, and that of the free path needn't be the product of the other two. These medians follow whichever modes still carry the heat, so more scattering can raise them.", "Branches are counted from the lowest at each wavevector.", "The phonons' mesh has 270 wavevectors, and a listed mode's share of the heat is that of all its equivalent wavevectors together. The modes nearest Γ also stand for the longer waves that the mesh misses, so their shares, and those of the lowest frequencies, depend on the mesh.", "Tunnelling between branches is in the conductivity, and is left out of the shares of the heat and of the medians.", "Wavevectors q are in the reciprocal axes of the conventional cell. After ≡ comes the shortest equivalent one.", "The values leave out spin–orbit coupling.", "The remaining notes are on the crystal's structure and ground state.", "In a wide-gap oxide of Ti, V, Nb, Ta, Mo or W, the gap in r²SCAN is typically 0 to 15% below the measured edge of absorption, by our tests."], "caution": "Some of these results are doubtful; see the notes after them.", "structure": {"cell": {"a": 9.594, "b": 11.665, "c": 4.947, "beta": 90.96}, "sites": [["Li", "4e", 0, 0.1476, 0.25], ["In", "4e", 0, 0.6636, 0.25], ["W", "8f", 0.2421, 0.0899, 0.7474], ["O", "8f", 0.1288, 0.3175, 0.1038], ["O", "8f", 0.121, 0.1882, 0.5994], ["O", "8f", 0.1444, 0.4473, 0.5624], ["O", "8f", 0.1438, 0.0493, 0.0548]], "relaxed_in": "r²SCAN", "starting_structure": "a measured one from the Crystallography Open Database"}, "values": {"conductivity_W_per_m_K": 2.1, "conductivity_by_axis_W_per_m_K": {"a": 2.0, "b": 1.5, "c": 2.9}, "isotopically_pure_conductivity_W_per_m_K": 2.1, "conductivity_in_100_nm_grains_W_per_m_K": 1.9, "conductivity_by_axis_within_one_100_nm_grain_W_per_m_K": {"a": 1.9, "b": 1.4, "c": 2.5}, "frequency_below_which_heat_is_carried_in_100_nm_grains_cm-1": {"50%": 64, "90%": 686}, "percent_of_heat_by_the_lowest_three_branches_in_100_nm_grains": 59, "lattice_thermal_diffusivity_mm2_per_s": 0.66, "isochoric_heat_capacity_MJ_per_m3_K": 3.27, "heat_carriers": {"median_free_path_nm": 9.2, "median_speed_km_per_s": 2.4, "median_lifetime_ps": 3.6, "percent_of_heat_capacity_that_carries_half_the_heat": 1.0}, "frequency_below_which_heat_is_carried_cm-1": {"50%": 57, "90%": 614}, "percent_of_heat_by_frequency_cm-1": {"0 to 100": 73, "100 to 200": 9, "200 to 300": 3, "300 to 400": 2, "400 to 500": 1, "500 to 600": 0, "600 to 700": 2, "700 to 800": 3, "800 to 900": 5, "over 900": 1}, "percent_of_heat_by_branch": {"1": 21, "2": 27, "3": 16, "4": 3, "5": 3, "6": 2, "7 to 72": 27}, "modes_that_carry_the_most_heat": [{"branch": 2, "at": "q = (0, 0, 1/9)", "equivalent_wavevectors": 2, "frequency_cm-1": 23, "speed_km_per_s": 3.0, "lifetime_ps": 29, "percent_of_heat": 3.2}, {"branch": 3, "at": "q = (0, 0, 1/9)", "equivalent_wavevectors": 2, "frequency_cm-1": 41, "speed_km_per_s": 5.3, "lifetime_ps": 6.9, "percent_of_heat": 2.3}, {"branch": 1, "at": "q = (1/5, 0, −1/9)", "equivalent_wavevectors": 2, "frequency_cm-1": 29, "speed_km_per_s": 2.7, "lifetime_ps": 29, "percent_of_heat": 2.3}, {"branch": 1, "at": "q = (1/5, 1/3, 0)", "equivalent_wavevectors": 4, "frequency_cm-1": 30, "speed_km_per_s": 2.5, "lifetime_ps": 14, "percent_of_heat": 2.2}, {"branch": 2, "at": "q = (0, 1/3, 0)", "equivalent_wavevectors": 2, "frequency_cm-1": 29, "speed_km_per_s": 2.9, "lifetime_ps": 15, "percent_of_heat": 2.1}, {"branch": 2, "at": "q = (0, 1/3, 1/9)", "equivalent_wavevectors": 4, "frequency_cm-1": 32, "speed_km_per_s": 2.7, "lifetime_ps": 8.7, "percent_of_heat": 1.6}, {"branch": 3, "at": "q = (1/5, 0, 0)", "equivalent_wavevectors": 2, "frequency_cm-1": 33, "speed_km_per_s": 4.5, "lifetime_ps": 6.9, "percent_of_heat": 1.5}, {"branch": 2, "at": "q = (1/5, 0, −1/9)", "equivalent_wavevectors": 2, "frequency_cm-1": 30, "speed_km_per_s": 3.1, "lifetime_ps": 14, "percent_of_heat": 1.4}], "heat_capacity_weighted_anharmonic_linewidth_percent_of_frequency": 6.0, "cubic_forces_at_classical_thermal_displacements_percent_of_harmonic": 20, "four_phonon_percent_of_heat_carrying_phonons_scattering": 13, "tunnelling_percent_of_conductivity": 28}, "ground_state": {"method": "r²SCAN", "program": "dft", "energy_above_hull_meV_per_atom": 0, "magnetic_order": "none"}, "notes_on_the_results": {"notes": ["The conductivity would be 12% higher without four-phonon scattering, and unchanged in the relaxation-time approximation.", "Our own correction for the longest sound waves, which phono3py's mesh samples poorly, gives 9% of the conductivity.", "The grains' walls are taken to scatter every phonon. The conductivity in grains includes 0.59 W/(m K) of tunnelling, which was calculated again with the walls' scattering added to the modes' widths. The values by axis within one grain include tunnelling.", "Tunnelling isn't calculated again for the mean values without four-phonon scattering and with one isotope of each element, but is held at 0.59 W/(m K).", "By the fitted force constants, the lowest optical mode at Γ is 72 cm⁻¹, with 72% of its kinetic energy on W, 16% on In and 12% on O; and the lowest mode of the waves that double the cell, at the zone-boundary point q = (1, 0, 0) ≡ (0, 1, 0), is 47 cm⁻¹, moving the atoms mostly along a, with 69% of its kinetic energy on W, 19% on In and 11% on O. A mode can be low because its atoms are heavy, so these shares needn't show which atom is held most loosely.", "At 600 K its phonons are strongly damped. Heat then also shifts their frequencies, which is left out, and can change the value by a third or more.", "A separate calculation of its harmonic spectrum, by frozen waves, found no imaginary mode at its own wavevectors."]}, "run_times": {"this_property": ["Drawing of randomly displaced supercells: 3 s on 4 vCPUs (AMD EPYC).", "r²SCAN single point, 66 runs: from 9 s (72 atoms, 6 k-points) to 31 s (120 atoms, 2×2×2 k-mesh) on 16 vCPUs (AMD EPYC), summing to 15 min.", "r²SCAN single point, 8 runs: from 19 s (72 atoms, 4 k-points) to 22 s (96 atoms, 2 k-points) on 4 vCPUs (AMD EPYC), summing to 2.7 min.", "r²SCAN DFPT permittivity and Born charges with their ground state (24 atoms, 36 k-points, further k-points of its own for the field's response): 18 s on 16 vCPUs (AMD EPYC).", "phono3py and FourPhonon, phonon Boltzmann transport with three-phonon scattering and randomly sampled four-phonon processes, after a fit of force constants to given forces (24 atoms, 270 three-phonon q-points): 7.8 min on 16 vCPUs (AMD EPYC).", "Together these used 6.4 vCPU-hours."]}}